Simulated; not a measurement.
{"formula": "Ba3PtS2", "space_group": "Immm", "property": "dielectric response", "method": {"name": "r²SCAN perturbation theory for the field, and r²SCAN+rVV10 finite displacements for the vibrations, at 0 K", "program": "dft", "known_error": "In our tests against measurements, in r²SCAN, electronic permittivities over 5, in transition metals' compounds, were typically 16% too high (12 crystals), and static ones under 20 in those compounds were 13% off (10, mostly measured at room temperature)."}, "notes": ["The indices and the reflectance, at normal incidence, hold well below the gap and above the vibrations, and the polarisability is by Clausius and Mossotti's relation. A single permittivity is a mean over directions, and the single index and the reflectance follow from the mean electronic permittivity. The principal indices are listed lowest first, and the birefringence is their spread.", "Tensors have x along a and y in the plane of a and b, and a Born tensor is that of the atom at its site's listed position, with a row for each direction of the field. An element's sites are numbered in the structure's order.", "The listed frequencies are harmonic, at Γ and transverse, with each degenerate set given once. Stability away from Γ wasn't calculated.", "The values leave out spin–orbit coupling.", "The remaining notes are on the crystal's structure and ground state.", "The gap in r²SCAN+rVV10 is typically 20 to 30% too narrow, by our tests.", "With spin–orbit coupling a gap in r²SCAN+rVV10 is usually too narrow, so it needn't be nearer the real one than the gap without."], "values": {"static_permittivity": 14.2, "electronic_permittivity": 5.79, "ionic_permittivity": 8.43, "refractive_index": 2.41, "principal_refractive_indices": [2.381, 2.392, 2.446], "birefringence": 0.065, "reflectance_below_the_gap": 0.17, "electronic_polarisability_Å3_per_formula_unit": 28.5, "static_permittivity_tensor": [[13.7, 0, 0], [0, 14.8, 0], [0, 0, 14.2]], "electronic_permittivity_tensor": [[5.72, 0, 0], [0, 5.98, 0], [0, 0, 5.67]], "born_charges_e": [{"site": "Ba1", "mean": 2.57, "tensor": [[2.28, 0, 0], [0, 3.06, 0], [0, 0, 2.36]]}, {"site": "Ba2", "mean": 2.52, "tensor": [[2.62, 0, 0], [0, 2.27, 0], [0, 0, 2.68]]}, {"site": "Pt", "mean": -2.09, "tensor": [[-2.11, 0, 0], [0, -2.28, 0], [0, 0, -1.88]]}, {"site": "S", "mean": -2.76, "tensor": [[-2.7, 0, 0], [0, -2.66, 0], [0, 0, -2.92]]}], "infrared_active_frequencies_cm-1": [62, 63, 74, 76, 79, 105, 161, 168, 169], "permittivity_that_each_adds": [0.37, 0.21, 0.9, 0.43, 1.21, 0.08, 1.85, 1.54, 1.85], "other_optical_frequencies_cm-1": [76, 89, 107, 170, 180, 202], "highest_polar_longitudinal_frequency_cm-1": 242}, "structure": {"cell": {"a": 4.498, "b": 6.372, "c": 13.556}, "sites": [["Ba", "2a", 0, 0, 0], ["Ba", "4i", 0, 0, 0.3329], ["Pt", "2d", 0.5, 0, 0.5], ["S", "4j", 0.5, 0, 0.1674]], "relaxed_in": "r²SCAN+rVV10", "starting_structure": "a calculated one from the Alexandria database"}, "ground_state": {"method": "r²SCAN+rVV10", "program": "dft", "energy_above_hull_meV_per_atom": 61, "magnetic_order": "none"}, "notes_on_the_results": {"notes": ["Of the 8.43 that the ions add to the mean permittivity, 1.85 comes from the vibration at 169 cm⁻¹ (kinetic energy 89% S and 10% Ba), 1.85 from that at 161 cm⁻¹ (86% S and 14% Ba) and 1.54 from that at 168 cm⁻¹ (85% S and 15% Ba). The lowest vibration that adds 0.1 or more is at 62 cm⁻¹ (58% Pt and 38% Ba), and adds 0.37. The polar vibrations' mean frequency, weighted by what each adds and taken over inverse squares, is 104 cm⁻¹.", "The lowest optical vibration's kinetic energy is 58% Pt and 38% Ba, and the highest one's 99% S.", "The structure's symmetry forbids piezoelectricity."]}, "run_times": {"this_property": ["r²SCAN+rVV10 finite-difference Γ-point phonons with their ground state (6 atoms, 72 k-points): 35 s on 16 vCPUs (Intel Xeon).", "r²SCAN DFPT permittivity and Born charges with their ground state (6 atoms, 72 k-points, 243-point k-mesh for the density and further k-points of its own for the field's response): 66 s on 4 vCPUs (AMD EPYC).", "Together these used 14 vCPU-minutes."]}}